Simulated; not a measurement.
{"formula": "La2ScVO6", "space_group": "P2_1/c", "property": "effective masses", "method": {"name": "r²SCAN+U without spin–orbit coupling or phonons, as the bare bands' conductivity masses, averaged over each edge's carriers at 300 K", "program": "The DFT code and BoltzTraP2 26.3.1"}, "notes": ["A carrier's mass is the harmonic mean over directions.", "The distance to the next band is the least at one k-point, among the states within 0.1 eV of the edge.", "The moments are held in their order, which a real crystal may have lost at 300 K. Another order, even of nearly the same energy, can halve or double a heavy mass.", "Values are capped at 50 mₑ. A heavier mass is only rough, and the interpolation's noise can make it far too light.", "These masses can depend strongly on the U, and with the same U two codes differed by a quarter in one of our tests. Real carriers in such a crystal may hop as small polarons, which are left out.", "Coordinates of k are in the reciprocal axes of the conventional cell.", "The remaining notes are on the crystal's structure and ground state.", "In our tests on oxides, the gap in r²SCAN with a U missed measured ones by 0.5 eV on average, and was about as often too wide as too narrow.", "r²SCAN+U can choose the wrong magnetic order, or give one to a crystal that really has none."], "caution": "Some of these results are doubtful; see the notes after them.", "structure": {"cell": {"a": 5.589, "b": 5.654, "c": 9.8, "beta": 124.58}, "sites": [["La", "4e", 0.2582, 0.0412, 0.7506], ["Sc", "2a", 0, 0, 0], ["V", "2d", 0.5, 0, 0.5], ["O", "4e", 0.1644, 0.0233, 0.2508], ["O", "4e", 0.2592, 0.7026, 0.0451], ["O", "4e", 0.3437, 0.2131, 0.0451]], "relaxed_in": "r²SCAN+U (U = 1 eV on V)", "starting_structure": "a calculated one from the Alexandria database"}, "values": {"electron_mass_mₑ": 2.1, "electron_masses_by_direction_mₑ": {"along b": 1.2, "along a": 1.7, "normal to the ab plane": "over 50"}, "electron_density_of_states_mass_mₑ": 3.4, "effective_density_of_conduction_states_at_300_K_per_cm3": 1.6e+20, "conduction_bottom_at": "Γ", "distance_to_the_next_conduction_band_of_its_spin_eV": 0.91, "hole_mass_mₑ": 15, "hole_masses_by_direction_mₑ": {"at 2° from the normal to the ab plane": 11, "at 2° from a": 16, "along b": 20}, "hole_density_of_states_mass_mₑ": 17, "effective_density_of_valence_states_at_300_K_per_cm3": 1.8e+21, "valence_top_at": "zone-boundary point k = (0.5, 0, 0)", "distance_to_the_next_valence_band_of_its_spin_eV": 0.0}, "ground_state": {"method": "r²SCAN+U", "program": "dft", "energy_above_hull_meV_per_atom": 5, "magnetic_order": "antiferromagnetic"}, "notes_on_the_results": {"notes": ["Electrons, whose edge lies at Γ: 1.23 mₑ along b, 1.68 along a and 380 normal to the ab plane, with a harmonic mean of 2.13. Their density-of-states mass, with all bands and valleys, is 3.40 mₑ. At the edge's own wavevector, the next band of its spin lies 0.91 eV higher. Among the states within 0.1 eV of the edge, that vertical distance is no smaller.", "HSE06 puts the valence top at zone-boundary point k = (0.5, 0.5, 0), so the holes' masses may differ from these.", "The gap of these bands, 1.35 eV, is well under HSE06's, 2.88, but HSE06 can overstate the gaps of such compounds, so either may be the nearer."], "on_the_method": {"known_error": "We have no test on magnets or on bands as narrow as its holes', whose masses depend strongly on the functional and the U, and whose real carriers often hop as small polarons."}}, "run_times": {"this_property": ["r²SCAN+U single point with band energies, 5 runs (20 atoms, 150 k-points, spin-polarised): from 49 s (bands at 110 k-points) to 71 s (bands at 320 k-points) on 16 vCPUs (AMD EPYC), summing to 5.0 min.", "BoltzTraP2, band interpolation and Boltzmann transport (20 atoms, 6 bands, 649 irreducible k-points): 10 s on 4 vCPUs (AMD EPYC).", "Together these used 81 vCPU-minutes."]}}